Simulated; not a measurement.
{"formula": "Ga2SbAs", "space_group": "P-4m2", "property": "self-trapping of a carrier as a small polaron", "of": {"carrier": "hole"}, "method": {"name": "r²SCAN+rVV10 supercell at one k-point, searched from several distortions in PBEsol, with the carrier's self-interaction avoided by taking its energy from an orbital of the distorted, neutral cell and its forces from a run with a twentieth of it", "program": "VASP 6.6.1, with our DFT code for the permittivities", "known_error": "In 34 cases in oxides and halides, of which only three were free holes, it agreed with measurement on whether a carrier traps itself."}, "notes": ["A starting distortion around a single atom was calculated for Sb, Ga and As.", "The values leave out spin–orbit coupling.", "The remaining notes are on the crystal's structure and ground state.", "The ground state's two gaps alone don't show whether spin–orbit coupling has inverted the bands.", "With spin–orbit coupling a gap in r²SCAN+rVV10 is usually too narrow, unless the bands are inverted, so it needn't be nearer the real one than the gap without."], "caution": "The crystal's structure or ground state is in some doubt; see the notes after the results.", "structure": {"cell": {"a": 4.157, "c": 5.88}, "sites": [["Ga", "2g", 0, 0.5, 0.2672], ["Sb", "1a", 0, 0, 0], ["As", "1c", 0.5, 0.5, 0.5]], "relaxed_in": "r²SCAN+rVV10", "starting_structure": "an ordered model of a disordered alloy, made by putting other elements into a structure from the Materials Project or the Crystallography Open Database and relaxing it with the learned potential PET-OMat"}, "values": {"trapping_energy_eV": 0.0}, "ground_state": {"method": "r²SCAN+rVV10", "program": "our DFT code", "energy_above_hull_meV_per_atom": 35, "magnetic_order": "none"}, "notes_on_the_results": {"notes": ["The supercell has 48 atoms, and its images lie 11.0 Å apart. In that cell, at one mean-value k-point, away from Γ, VASP relaxed three starting distortions with PBEsol, in which none bound the hole, and then the likeliest of them with r²SCAN+rVV10. In r²SCAN+rVV10, at that k-point, the undistorted cell's highest filled orbital is 48% on Sb, 36% on Ga and 17% on As, counting only what lies within spheres about the atoms.", "No self-trapped hole was found. From the likeliest starting structure it spread too far to count as localised in both functionals, even when the forces that it exerts on the atoms were artificially increased. So the trapping energy is given as 0. A large polaron, wider than the cell, isn't ruled out.", "The remaining notes are on the crystal's structure and ground state.", "In r²SCAN+rVV10, a gap as narrow as this crystal's is often half the real one, or less."]}, "run_times": {"this_property": ["Our DFT code, r²SCAN single point, 2 runs (4 atoms): 5 s (96 k-points) and 7 s (392 k-points) on 4 vCPUs (AMD EPYC).", "Our DFT code, r²SCAN single point with band energies, 3 runs (4 atoms, 216 k-points): from 7 s (bands at 13 k-points) to 9 s (bands at 138 k-points) on 4 vCPUs (AMD EPYC), summing to 23 s.", "Our DFT code, r²SCAN DFPT Γ-point phonons, permittivity and Born charges with their ground state (4 atoms, 392 k-points, 4,400-point k-mesh for the density and further k-points of its own for the field's response): 47 s on 16 vCPUs (AMD EPYC)."]}}